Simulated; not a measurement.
{"formula": "V3FeN", "space_group": "Cmcm", "property": "Bader charges", "method": {"name": "r²SCAN, with Bader's analysis of the density", "program": "our DFT code", "known_error": "In our tests on over 100 crystals, our DFT code's and VASP's mean charges of an element differed by 0.01 e in the median, and by about 0.3 e at most, in perchlorates, where our DFT code's match a calculation with all the electrons."}, "notes": ["Sites are numbered by element in the order of the structure's list, and are given only where an element's atoms differ by 0.05 e or more.", "A Bader charge is not an oxidation state: in a salt it's usually smaller, and in an alloy it also counts how the atoms share the space.", "Our own script averages the atoms' charges, and gives any maximum of the density on a bond between two like atoms of a non-metal or metalloid to those atoms.", "Electrons between the atoms, as in an electride, count as an atom's unless the density has a maximum there.", "The remaining notes are on the crystal's structure and ground state.", "r²SCAN can give a metal moments that are too large, or that the real one lacks, and can choose the wrong order."], "values": {"mean_charges_e": {"V": 0.97, "Fe": -1.16, "N": -1.75}, "charges_of_unlike_sites_e": {"V1": 0.91, "V2": 1.0}, "mean_basin_volumes_Å3": {"V": 10.2, "Fe": 15.6, "N": 9.6}}, "structure": {"cell": {"a": 2.876, "b": 10.055, "c": 7.735}, "sites": [["V", "4c", 0, 0.0487, 0.25], ["V", "8f", 0, 0.3678, 0.0487], ["Fe", "4c", 0, 0.7412, 0.25], ["N", "4a", 0, 0, 0]], "relaxed_in": "r²SCAN", "starting_structure": "a calculated one from the Alexandria database"}, "ground_state": {"method": "r²SCAN", "program": "our DFT code", "energy_above_hull_meV_per_atom": 127, "magnetic_order": "antiferromagnetic"}, "run_times": {"this_property": ["Our DFT code, r²SCAN single point with Bader charges (20 atoms, 400 k-points, spin-polarised): 2.9 min on 16 vCPUs (Intel Xeon)."]}}